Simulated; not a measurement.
{"formula": "LaMgNi4", "space_group": "F-43m", "property": "optical response and colour of a metal", "method": {"name": "r²SCAN", "program": "dft", "known_error": "In our tests on 21 metals, its reflectance near 633 nm missed the measured one by 4 percentage points in the median, but by 19 to 28 in copper, TiN and AuAl₂, and in an earlier test by 38 in VN."}, "notes": ["The spectrum is that of independent particles, without local fields or spin–orbit coupling. The free electrons' damping isn't calculated, but taken as 0.1 eV. The transitions between bands are smeared by 0.1 eV, and their lifetimes, which would smooth peaks and dips, are left out.", "A reflectance is a flat surface's at normal incidence, and the colour is that of its mirror reflection in daylight. They and ε are means over polarisations. The film is free-standing and has that mean ε, and the sunlight is AM1.5G. The sphere is far smaller than the wavelength, and a value for a range is a mean over photon energy.", "These are the figures of the magnetic order that is given, and can change much with that order. The plasma energy and colour can be far off if the moments are false. r²SCAN misplaces the f levels of La, so the transitions from or to them are unreliable.", "The lowest plasmon is taken as the first energy at which ε₁ rises through zero with an ε₂ under 2, or under 5 if that zero is sharp. The strongest peak of energy loss can lie far higher. Over 8 eV ε₁ often grazes zero, so the plasmon can be many eV wide, and another zero could have counted. Its energy hasn't been tested against measurement."], "caution": "The crystal's structure or ground state is in some doubt; see the notes after the results.", "values": {"unscreened_plasma_energy_of_free_electrons_eV": 3.12, "lowest_plasmon_eV": 11.16, "interband_onset_eV": null, "reflectance_percent": {"450 nm": 47, "550 nm": 54, "633 nm": 64, "650 nm": 64}, "permittivity_at_633_nm": {"ε1": -9.0, "ε2": 20}, "interband_ε2": {"0.5 eV": 61, "0.75 eV": 59, "1 eV": 52, "1.25 eV": 30, "1.5 eV": 28, "2 eV": 18, "3 eV": 11, "5 eV": 10}, "plasmonic_quality_−ε1/ε2_at_633_nm": 0.45, "colour_CIELAB": {"L*": 79, "a*": 3, "b*": 8, "C*": 8}, "sunlight_absorbed_by_an_opaque_piece_percent": 40, "daylight_through_a_10_nm_film_percent": 28, "absorption_of_a_small_sphere_in_water_um2_per_um3": {"400 to 700 nm": 19, "700 to 1350 nm": 4.6}, "mean_interband_ε2_from_800_to_2500_nm": 46}, "structure": {"cell": {"a": 7.08}, "sites": [["La", "4a", 0, 0, 0], ["Mg", "4c", 0.25, 0.25, 0.25], ["Ni", "16e", 0.6231, 0.6231, 0.6231]], "relaxed_in": "r²SCAN", "starting_structure": "a calculated one from the Materials Project"}, "ground_state": {"method": "r²SCAN", "program": "dft", "energy_above_hull_meV_per_atom": 0, "magnetic_order": "ferromagnetic", "kind_of_order_is_decided_in_this_method": false}, "notes_on_the_results": {"notes": ["The mean ε₁ first rises through zero at 0.40 eV, but with an ε₂ of 70 that is too damped to count as a plasmon. The lowest zero that is sharp, or has little loss, is the plasmon at 11.16 eV.", "Up to 8 eV, the mean ε₂ of the transitions between bands has a local peak of 12 at 4.5 eV. It is already over 1 at 0.3 eV, the lowest energy that is looked at, so no onset is given. A clear window, in which it stays under 1 just above the plasmon, is looked for only where the plasmon lies under 5 eV.", "The absorption of a small sphere of it in water has no strong, clear peak between 0.5 and 5 eV, but rises to 52 μm² per μm³ by 5 eV. The sphere's plasmon needs ε₁ near −3.5 and a small ε₂.", "The remaining notes are on the crystal's structure and ground state.", "The magnetic order is undecided, since the lowest states are too close to rank with confidence. DFT often gives a metal weak moments that the real one lacks, so this one's may not be real."]}, "run_times": {"this_property": ["r²SCAN single point with independent-particle optics (6 atoms, 1,024 k-points, 60 empty bands, spin-polarised): 2.9 min on 4 vCPUs (AMD EPYC)."]}}